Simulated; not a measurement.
{"formula": "Fe2AlSi", "space_group": "Fm-3m", "property": "optical response and colour of a metal", "method": {"name": "r²SCAN", "program": "dft", "known_error": "In our tests on 21 metals, its reflectance near 633 nm missed the measured one by 4 percentage points in the median, but by 19 to 28 in copper, TiN and AuAl₂, and in an earlier test by 38 in VN."}, "notes": ["The spectrum is that of independent particles, without local fields or spin–orbit coupling. The free electrons' damping isn't calculated, but taken as 0.1 eV. The transitions between bands are smeared by 0.1 eV, and their lifetimes, which would smooth peaks and dips, are left out.", "A reflectance is a flat surface's at normal incidence, and the colour is that of its mirror reflection in daylight. They and ε are means over polarisations. The film is free-standing and has that mean ε, and the sunlight is AM1.5G. The sphere is far smaller than the wavelength, and a value for a range is a mean over photon energy. The dip is the lowest clear local minimum from 390 to 750 nm, and its place is only rough.", "These are the figures of the magnetic order that is given, and can change much with that order. The plasma energy and colour can be far off if the moments are false.", "The lowest plasmon is taken as the first energy at which ε₁ rises through zero with an ε₂ under 2, or under 5 if that zero is sharp. The strongest peak of energy loss can lie far higher. Over 8 eV ε₁ often grazes zero, so the plasmon can be many eV wide, and another zero could have counted. Its energy hasn't been tested against measurement.", "The remaining notes are on the crystal's structure and ground state.", "r²SCAN puts the magnetic metals Cr, Fe and Co too low in energy beside many of their compounds, so one that has been made can seem unstable, most of all where that element is among its competing phases."], "caution": "The crystal's structure or ground state is in some doubt; see the notes after the results.", "structure": {"cell": {"a": 5.55}, "sites": [["Fe", "8c", 0.25, 0.25, 0.25], ["Al", "4a", 0, 0, 0], ["Si", "4b", 0.5, 0.5, 0.5]], "relaxed_in": "r²SCAN", "starting_structure": "a calculated one from the Alexandria database"}, "values": {"unscreened_plasma_energy_of_free_electrons_eV": 5.32, "lowest_plasmon_eV": 23.66, "interband_onset_eV": null, "reflectance_percent": {"450 nm": 43, "550 nm": 49, "633 nm": 46, "650 nm": 45}, "permittivity_at_633_nm": {"ε1": 8.5, "ε2": 17}, "dip_in_reflectance": {"wavelength_nm": 420, "reflectance_percent": 40}, "interband_ε2": {"0.5 eV": 6.7, "0.75 eV": 3.9, "1 eV": 3.4, "1.25 eV": 5.1, "1.5 eV": 8.8, "2 eV": 17, "3 eV": 12, "5 eV": 7.3}, "colour_CIELAB": {"L*": 74, "a*": -3, "b*": 5, "C*": 6}, "sunlight_absorbed_by_an_opaque_piece_percent": 49, "daylight_through_a_10_nm_film_percent": 26, "absorption_of_a_small_sphere_in_water_um2_per_um3": {"400 to 700 nm": 14, "700 to 1350 nm": 9.7}, "mean_interband_ε2_from_800_to_2500_nm": 5.1}, "ground_state": {"method": "r²SCAN", "program": "dft", "energy_above_hull_meV_per_atom": 33, "magnetic_order": "ferromagnetic", "kind_of_order_is_decided_in_this_method": false}, "notes_on_the_results": {"notes": ["The mean ε₁ first rises through zero at 1.23 eV, but with an ε₂ of 6.4 that is too damped to count as a plasmon. The lowest zero that is sharp, or has little loss, is the plasmon at 23.66 eV.", "Up to 8 eV, the mean ε₂ of the transitions between bands has local peaks of 18 at 2.2 eV, 7.4 at 4.9 eV and 12 at 5.9 eV. It is already over 1 at 0.3 eV, the lowest energy that is looked at, so no onset is given. A clear window, in which it stays under 1 just above the plasmon, is looked for only where the plasmon lies under 5 eV.", "Between 0.5 and 5 eV, a small sphere of it in water absorbs with its most prominent peak at 3.66 eV, where its cross-section for each volume is 59 μm² per μm³ and ε is −0.91 + 5.3i. The sphere's plasmon needs ε₁ near −3.5 and a small ε₂.", "The remaining notes are on the crystal's structure and ground state.", "The magnetic order is undecided, since the lowest states are too close to rank with confidence. DFT often gives a metal weak moments that the real one lacks, so this one's may not be real."]}, "run_times": {"this_property": ["r²SCAN single point with independent-particle optics (4 atoms, 17×17×17 k-mesh, 45 bands, k·p interpolation between the k-points, spin-polarised): 55 s on 4 vCPUs (AMD EPYC)."]}}